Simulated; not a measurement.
{"formula": "Ag6In3Al", "space_group": "P2_1/m", "property": "plasma frequency and Fermi velocity", "method": {"name": "r²SCAN", "program": "The DFT code and BoltzTraP2 26.3.1", "known_error": "In our tests on 28 metals, its plasma frequencies missed the measured ones by 13% in the median and were mostly too high, most of all in the magnets Fe and FeSn, at 1.7 and 2.6 times the measured."}, "notes": ["BoltzTraP2 interpolated the bands from 8149 irreducible k-points. The sums over the Fermi surface are at 300 K, without spin–orbit coupling. The plasma frequency is Drude's, unscreened. All electrons are taken to have one mean free path λ, which isn't calculated. Correlations that make electrons heavier are left out."], "caution": "Some of these results are doubtful; see the notes after them.", "structure": {"cell": {"a": 9.449, "b": 4.235, "c": 9.406, "beta": 91.96}, "sites": [["Ag", "2e", 0.0007, 0.25, 0.2748], ["Ag", "2e", 0.1862, 0.25, 0.6347], ["Ag", "2e", 0.2957, 0.25, 0.3553], ["Ag", "2e", 0.3996, 0.25, 0.0566], ["Ag", "2e", 0.6104, 0.25, 0.4514], ["Ag", "2e", 0.8087, 0.25, 0.8313], ["In", "2e", 0.1027, 0.25, 0.9555], ["In", "2e", 0.5077, 0.25, 0.7384], ["In", "2e", 0.6993, 0.25, 0.1516], ["Al", "2e", 0.8991, 0.25, 0.5487]], "relaxed_in": "r²SCAN", "starting_structure": "a calculated one from the Alexandria database"}, "values": {"plasma_frequency_eV": 6.17, "rms_fermi_velocity_1e5_m_per_s": 9.41, "resistivity_times_mean_free_path_1e-16_ohm_m2": 13.1, "lowest_plasma_frequency_eV": 5.73, "highest_plasma_frequency_eV": 6.67, "resistivity_times_mean_free_path_along_best_axis_1e-16_ohm_m2": 11.7, "resistivity_times_mean_free_path_along_worst_axis_1e-16_ohm_m2": 15.1}, "ground_state": {"method": "r²SCAN", "program": "dft", "energy_above_hull_meV_per_atom": 64, "magnetic_order": "none"}, "notes_on_the_results": {"notes": ["The plasma frequency is 6.67 eV along b, 6.08 at 16° from the normal to the ab plane and 5.73 at 16° from a, with a root mean square of 6.17. On their own k-mesh, these sums have 0.31 states per eV and atom at the Fermi level.", "The resistivity times λ is 11.7 × 10⁻¹⁶ Ω m² along b, 12.8 at 6° from the normal to the ab plane and 15.1 at 6° from a, with a harmonic mean of 13.1.", "These figures aren't quite converged: between the two densest k-meshes that were used, the lowest, the middle and the highest plasma frequency differ by 0.26, 0.19 and 0.20 eV, and their root mean square by 3%."]}, "run_times": {"this_property": ["r²SCAN single point with band energies, 31 runs (20 atoms, 126 k-points): from 47 s (bands at 64 k-points) to 2.5 min (bands at 543 k-points) on 16 vCPUs (Intel Xeon), summing to 53 min.", "BoltzTraP2, band interpolation and Boltzmann transport, 5 runs (20 atoms): from 6 s (8 bands, 64 irreducible k-points) to 63 s (9 bands, 2,970 irreducible k-points) on 4 vCPUs (AMD EPYC), summing to 1.7 min.", "BoltzTraP2, band interpolation and Boltzmann transport (20 atoms, 9 bands, 8,149 irreducible k-points): 3.5 min on 32 vCPUs (Intel Xeon).", "Together these used 16 vCPU-hours."]}}